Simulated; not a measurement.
{"film": "amorphous In–Ga–Zn oxide (In:Ga:Zn = 10:1:1)", "defect": "an oxygen vacancy", "method": "Plane-wave PAW DFT in VASP 6.6.1, with the potentials In_d, Ga_d_GW, Zn, O and H, at 450 eV, in a periodic amorphous cell of about 72 metal atoms, made self-consistent at the one k-point (¼, ¼, ¼). Each run begins with a rough one in PBEsol, which in a charged cell gives a BRMIX warning, as it starts from neutral atoms. Every run is a single point at a structure that r²SCAN relaxed in our DFT code, in a cell that a learned potential had quenched. A defect's structure is a minimum from a search about one site. It needn't be the lowest there, nor its charge the stable one. The cell has one defect for about 100 O, and a uniform background cancels any charge. Its O are matched to the perfect film's by the least movement, which also names any vacant site, and a distance from the defect is from the nearest of that site and its H. r²SCAN and LAK are meta-GGAs, and HSE06 is a screened hybrid. A quadrupole coupling, as NMR sees it, is C_Q = eQV_zz/h, where V_zz is the largest principal value in size of the electric field gradient at the nucleus, with the atoms at rest and no spin. η is that tensor's asymmetry, from 0 to 1, and near 1 the sign of C_Q means little. Q is 2.85783 for ²H, −25.58 for ¹⁷O, 772 for ¹¹⁵In, 107 for ⁷¹Ga and 122 for ⁶⁷Zn, in mb (Pyykkö, Mol. Phys. 116, 1328, 2018), the last good to 8%. The cores are frozen, so their polarisation is left out. The atoms described are any H, any hydroxyl's O, the nearest metal to any H on metal and, where electrons are trapped, the nearby metal or pair of metals whose spheres gain most s electrons in r²SCAN. Beside an H, those must also match the metals that hold the electrons in our DFT code. If that leaves no O or no metal, the most changed one is added, which is that within 4 Å whose 1s level the defect moves most, up or down. In, Ga and Zn count as bonded to O within 2.65, 2.35 and 2.5 Å, and to H within 2.45, 2.2 and 2.25, and H to O within 1.3.", "film's_making": "The film is modelled by 7 cubic, periodic and stoichiometric cells of 177 atoms, with no surface and no hydrogen of their own. A learned potential cooled each from a melt, at 30 K/ps from 1,900 to 700 K, at no pressure. Most compositions were cooled more slowly, but those like this one then tend to crystallise. 1 more of this film's cells was dropped for beginning to crystallise. r²SCAN relaxed the cells to zero pressure, though a cube keeps a shear stress of about 1 GPa, and aged them: it put a vacancy (neutral, and +2) or a proton at each O, or a hydride beside each metal atom, relaxed, undid that and relaxed again, and kept any form that was over 0.04 eV lower with no O–O or metal–metal bond. A wider search can still find lower ones. A sputtered or ALD film isn't made so, and its structure may differ.", "known_errors": "Against PySCF's r²SCAN with all electrons in 11 small molecules, the gradients at In, Ga and Zn were on average 10 to 12% too small with the usual potentials, and 2 to 4% with semicore ones, which free the next s and p shells. With either they were about 4% too small at O, and 3% too large at H. In four cells of amorphous InGaZnO₄, semicore potentials raised In's by 10%, Ga's by 9% and Zn's by 4%. No value here is corrected for that. In five defects' cells with the usual potentials, a cutoff of 600 eV or four k-points moved an element's in r²SCAN by under 1% on average. No larger cell was tried, and no second code has repeated a film.", "lab_check": "Against seven measured couplings of Zn, Ga and O in crystalline oxides and hydroxides, r²SCAN's median miss was 20%, which misses our bar of 15%, LAK's 20% and HSE06's 18%. r²SCAN's were 20 to 26% too small at three Ga, 43% at the one Zn, and up to 17% too large at three O. With semicore potentials, which we tried afterwards, its median miss was 18%. We found none at In or H, or in a film.", "series": "Quadrupole couplings: oxygen vacancies in amorphous In–Ga–Zn oxide (In:Ga:Zn = 10:1:1)", "cell": {"name": "cell 7, site 128", "atoms_with_no_defect": "In60 Ga6 Zn6 O105", "side_Å": 13.43, "film's_density_g/cm³": 6.57}, "charge": "+2", "metals_about_the_vacant_site_in_the_perfect_film": "In4", "atoms_within_4_Å_of_the_defect_or_described_below,_by_their_numbers_in_this_cell,_xyz_in_Å": "the vacant site: 0.00 0.00 0.00; In 7: -1.30 0.37 -1.64; In 6: 0.59 -2.08 0.13; O 119: -0.54 -1.64 -1.63; O 154: -2.37 0.21 0.15; In 17: -1.58 -0.35 1.94; O 167: -0.26 1.38 2.11; In 18: 0.62 2.41 0.56; O 79: 0.27 -1.35 2.18; O 142: -0.81 2.34 -0.95; O 118: 2.34 1.60 -0.20; O 171: 2.52 -1.45 0.01; Zn 66: 1.03 0.34 3.23; O 172: -0.01 0.38 -3.57; O 149: -0.81 -3.56 0.49; In 36: 3.61 0.09 0.81; O 100: 2.80 0.62 2.67", "nuclei": [{"nucleus": "¹⁷O of atom 119", "is": "the most changed O within 4 Å", "neighbours_(and_how_many_O_each_metal_has)": "In at 2.14 Å (5 O), In at 2.15 Å (5 O), In at 2.26 Å (6 O), In at 2.40 Å (5 O)", "from_the_defect_Å": 2.37, "in_the_perfect_film": "In at 2.15 Å (5 O), In at 2.17 Å (6 O), In at 2.20 Å (6 O), In at 2.24 Å (6 O)", "moved_from_there_Å": 0.92, "in_the_perfect_film_in_r²SCAN": {"C_Q_MHz": 1.43, "η": 0.64}, "C_Q_MHz": {"r²SCAN": 4.27, "LAK": 4.05, "HSE06": 4.45}, "η": {"r²SCAN": 0.22, "LAK": 0.27, "HSE06": 0.19}}, {"nucleus": "¹¹⁵In of atom 6", "is": "the most changed metal within 4 Å", "neighbours": "O at 2.03, 2.07, 2.14, 2.21 and 2.28 Å; nearest metal In at 3.08 Å", "from_the_defect_Å": 2.16, "in_the_perfect_film": "O at 2.02, 2.07, 2.07, 2.17 and 2.36 Å; nearest metal In at 3.14 Å", "moved_from_there_Å": 0.29, "in_the_perfect_film_in_r²SCAN": {"C_Q_MHz": 310, "η": 0.81}, "C_Q_MHz": {"r²SCAN": -322, "LAK": -321, "HSE06": -339}, "η": {"r²SCAN": 0.67, "LAK": 0.67, "HSE06": 0.67}}], "other_atoms_within_4_Å": {"columns": "the atom (and its neighbours), its distance from the defect in Å, C_Q in MHz in the perfect film in r²SCAN, the same here in r²SCAN, LAK and HSE06, and η here in r²SCAN", "rows": ["In 7 (5 O, was 6 O) 2.13 -315 160 155 169 0.92", "O 154 (In3, was In4) 2.38 2.00 5.02 4.66 5.28 0.38", "In 17 (5 O, was 6 O) 2.52 128 -123 -122 -132 0.96", "O 167 (In3Zn) 2.53 2.53 -3.18 -2.96 -3.37 0.52", "In 18 (4 O, was 5 O) 2.55 133 138 135 145 0.82", "O 79 (In3Zn) 2.58 2.09 2.53 -2.44 2.72 1.00", "O 142 (In2Ga) 2.65 5.13 6.07 5.72 6.29 0.24", "O 118 (In3) 2.84 5.51 5.31 4.76 5.71 0.24", "O 171 (In3) 2.91 3.57 3.29 3.03 3.50 0.77", "Zn 66 (4 O) 3.41 13.7 22.2 22.7 22.8 0.31", "O 172 (In4) 3.59 1.97 2.47 2.19 2.69 0.29", "O 149 (In4) 3.69 -2.37 1.97 1.90 2.02 0.79", "In 36 (5 O) 3.70 271 322 320 337 0.38", "O 100 (In2Zn) 3.92 4.18 4.63 4.15 4.93 0.49"]}, "run_times": ["r²SCAN ground state, with core levels and field gradients, in VASP, 2 runs (176 to 177 atoms): 556 to 959 s each on 16 vCPUs (AMD EPYC, Intel Xeon).", "LAK ground state, with core levels and field gradients, in VASP (176 atoms): 640 s on 16 vCPUs (Intel Xeon).", "HSE06 ground state, with core levels and field gradients, in VASP (176 atoms): 2,125 s on 16 vCPUs (Intel Xeon)."]}